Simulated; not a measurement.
{"formula": "Bi", "space_group": "R-3m", "property": "thermal expansion", "method": {"name": "the quasi-harmonic approximation to first order (Grüneisen's relation), by finite displacements in r²SCAN+rVV10", "program": "The DFT code for the forces and stresses, with our own scripts for the phonons and their sums", "known_error": "In our test of r²SCAN+rVV10 on four simple layered crystals, none of them a halide, a metal or a magnet, the mean coefficient was up to 15% from the measured one, and an axis's up to a third."}, "notes": ["The modes and the stiffness are kept as at 0 K, so above 300 K a real crystal's coefficient usually rises further than these do.", "The full quasi-harmonic approximation, which lets the crystal soften as it swells, is no surer than the first order. Here the full approximation takes each frequency as a straight line in the strain. In our test on seven cubic crystals, a fifth to a third of its rise over the first-order value came from that simplification.", "The listed modes are at the volume of 0 K, and their Grüneisen parameters are for pressure from all sides. A single mode's is less sure than a group's, above all at a low frequency.", "In a metal the axes are much less sure than their mean.", "Left out are defects, melting and other changes of phase, and any anharmonicity beyond the modes' shift with strain.", "A mean coefficient is over the directions, and at one temperature unless a range is named. The bulk moduli are Reuss's bound. Those at 0 and 300 K are the static lattice's at those temperatures' volumes, so they have only the softening that comes from swelling. The modes are grouped by frequency, and their Grüneisen parameters are weighted by heat capacity. Those, the thermal pressures and any compliances are at the volume of 0 K with zero-point motion, and the mean coefficient is the thermal pressure over three times the modulus there.", "Wavevectors q are in the reciprocal axes of the conventional cell.", "The vibrations are calculated without spin–orbit coupling, which can shift them with such heavy atoms."], "caution": "Some of these results are doubtful; see the notes after them.", "structure": {"cell": {"a": 4.52, "c": 12.042}, "sites": [["Bi", "6c", 0, 0, 0.2336]], "relaxed_in": "r²SCAN+rVV10", "starting_structure": "a measured one from the Crystallography Open Database"}, "values": {"mean_linear_expansion_at_300_K_1e-6_per_K": 12.5, "expansion_by_axis_at_300_K_1e-6_per_K": {"a": 7.8, "b": 7.8, "c": 22}, "thermal_pressure_by_axis_at_300_K_MPa_per_K": {"a": 1.3, "b": 1.3, "c": 1.1}, "compliances_at_0_K_per_TPa": {"S11 + S12": 14.3, "S13": -10.2, "S33": 44.7}, "mean_linear_expansion_by_temperature_1e-6_per_K": {"100 K": 11.9, "200 K": 12.4, "300 K": 12.5, "400 K": 12.5, "500 K": 12.5, "700 K": 12.5, "1000 K": null, "1300 K": null}, "mean_linear_expansion_from_300_to_1000_K_1e-6_per_K": null, "fully_quasi_harmonic_expansion_at_300_K_1e-6_per_K": 14.2, "mean_gruneisen_parameter_at_300_K": 0.99, "mean_frequency_by_third_of_the_modes_cm-1": {"lowest": 34, "middle": 74, "highest": 107}, "gruneisen_parameter_by_third_of_the_modes": {"lowest": 1.3, "middle": 1.4, "highest": 0.3}, "part_of_mean_expansion_by_third_of_the_modes_1e-6_per_K": {"lowest": 5.6, "middle": 5.8, "highest": 1.1}, "thermal_pressure_at_300_K_MPa_per_K": 1.1, "zero_point_swelling_percent_of_volume": 0.14, "volume_at_300_K_Å3_per_atom": 35.91, "density_at_300_K_g_per_cm3": 9.66, "static_bulk_modulus_GPa": 31, "bulk_modulus_at_0_K_GPa": 31, "bulk_modulus_at_300_K_GPa": 28, "heat_capacity_at_constant_pressure_at_300_K_J_per_K_mol_atoms": 25.0, "specific_heat_at_300_K_J_per_g_K": 0.12, "electrons_part_of_heat_capacity_J_per_K_mol_atoms": 0.1, "calculated_wavevectors": [{"at": "Γ", "modes_as_cm-1_and_gruneisen_parameter": [[81, -2.0], [81, -2.0], [111, -0.7]]}, {"at": "q = (0, 0, 3/4)", "modes_as_cm-1_and_gruneisen_parameter": [[27, 5.2], [27, 5.2], [37, 4.2], [104, 0.2], [104, 0.2], [120, 0.1]]}, {"at": "q = (0, 0, 3/2)", "modes_as_cm-1_and_gruneisen_parameter": [[39, 5.2], [39, 5.2], [55, 4.5], [109, 0.1], [109, 0.1], [121, 0.0]]}, {"at": "q = (1/4, 0, 1/4)", "modes_as_cm-1_and_gruneisen_parameter": [[33, 2.5], [34, 3.4], [49, 1.4], [103, 0.4], [105, 0.3], [114, 0.3]]}, {"at": "q = (0, 1/4, 1/2)", "modes_as_cm-1_and_gruneisen_parameter": [[23, -0.7], [23, 0.6], [51, 2.6], [88, -0.3], [103, 0.0], [107, -0.1]]}, {"at": "q = (0, 1/4, 5/4)", "modes_as_cm-1_and_gruneisen_parameter": [[31, 3.0], [35, 1.4], [42, 3.5], [100, 0.2], [101, 0.3], [113, 0.3]]}, {"at": "q = (1/4, 0, 1)", "modes_as_cm-1_and_gruneisen_parameter": [[31, 0.1], [41, 4.0], [54, 3.2], [100, 0.3], [104, 0.2], [112, 0.0]]}, {"at": "q = (1/2, 0, 1/2)", "modes_as_cm-1_and_gruneisen_parameter": [[48, 3.1], [59, 3.1], [60, 2.3], [105, 0.3], [105, 0.4], [114, 0.1]]}, {"at": "q = (0, 1/2, 1/4)", "modes_as_cm-1_and_gruneisen_parameter": [[36, 1.8], [44, 2.1], [47, 0.9], [99, 0.3], [102, 0.6], [112, 0.2]]}, {"at": "q = (0, 1/2, 1)", "modes_as_cm-1_and_gruneisen_parameter": [[25, -1.5], [28, -1.3], [37, -1.9], [89, 0.3], [95, 0.9], [106, 0.1]]}, {"at": "q = (1/4, 1/4, 3/4)", "modes_as_cm-1_and_gruneisen_parameter": [[37, 1.1], [44, 1.7], [50, 1.3], [99, 0.5], [103, 0.4], [107, 0.5]]}, {"at": "q = (1/4, 1/4, 0)", "modes_as_cm-1_and_gruneisen_parameter": [[32, -0.9], [54, 2.5], [56, 2.4], [99, 0.2], [105, 0.3], [106, 0.3]]}, {"at": "q = (1/4, 1/4, 3/2)", "modes_as_cm-1_and_gruneisen_parameter": [[34, -1.0], [35, -1.4], [52, 2.8], [95, 0.6], [97, 0.5], [104, 0.2]]}]}, "measured": ["The measured bulk modulus is 34.2 GPa, at 4.2 K, from ultrasonic wave velocities, on a single crystal (assessed by Arnaud et al., arXiv:1602.08959, 2016).", "The measured heat capacity is 25.5 J/(K·mol of atoms), at 298 K, from a thermochemical table (quoted by the CRC Handbook of Chemistry and Physics, 2000).", "The measured linear thermal expansion is 13.1 × 10⁻⁶/K, at 293 K, from the expansions along both axes, on single crystals (assessed by Corruccini and Gniewek, NBS Monograph 29, 1961).", "The measured Grüneisen parameter is about 1, at room temperature, from the thermal expansion, on single crystals (White, Journal of Physics C: Solid State Physics, 1972).", "Measured: Grüneisen parameter 1.05 (rhombohedral, 293 K).", "Measured: Grüneisen parameter 1.1.", "Measured: Grüneisen parameter 1.11 (thermodynamic).", "Measured: bulk modulus 30.8 GPa (295 K, measured on polycrystal).", "Measured: bulk modulus 31.3 GPa (cast).", "Measured: bulk modulus 31.5 GPa (300 K).", "Measured: density 9.78 g/cm³.", "Measured: density 9.8 g/cm³ (A7, 293 K).", "Measured: density 9.8 g/cm³ (rhombohedral, 298 K).", "Measured: heat capacity 6.22 cal/(mol K) (298 K).", "Measured: heat capacity 25.1 J/(mol K) (rhombohedral, 298 K).", "Measured: heat capacity 25.52 J/(K·mol of atoms) (α-As type, 298 K).", "Measured: linear thermal expansion coefficient 13.4 10⁻⁶/K (298 K).", "Measured: linear thermal expansion coefficient 12 10⁻⁶/K (in the basal plane, 298 K, approximate).", "Measured: linear thermal expansion coefficient 17 10⁻⁶/K (A7, along c).", "Measured: linear thermal expansion coefficient 11.7 10⁻⁶/K (in the basal plane, 300 K).", "Measured: linear thermal expansion coefficient 12 10⁻⁶/K (A7, in the basal plane, 293 to 513 K).", "Measured: linear thermal expansion coefficient 16.2 10⁻⁶/K (along c, 293 to 513 K).", "Measured: volume 35.38 Å³/atom (diffraction).", "Measured: volume 34.99 Å³/atom (4 K, diffraction)."], "ground_state": {"method": "r²SCAN+rVV10", "program": "dft", "energy_above_hull_meV_per_atom": 0, "magnetic_order": "none"}, "notes_on_the_results": {"notes": ["The phonons are frozen waves at the 13 distinct wavevectors of a superlattice 18.1 Å across, in supercells of up to 8 atoms, with the crystal pulled and pushed by up to 0.8%. The modes that bend and part the layers lie in a small part of the zone, so our own scripts interpolate the force constants to a dense mesh, leaving out the long-range field of any polar mode. A superlattice 9.0 Å across was passed over, since it differs too much from the next.", "As a check, a set that samples the zone more coarsely (the 8 distinct wavevectors of a superlattice 13.2 Å across, in supercells of up to 8 atoms) gives a mean coefficient of 12.2 × 10⁻⁶/K and a mean Grüneisen parameter of 0.97. Along an axis the two sets' coefficients differ by up to 1.6 × 10⁻⁶/K.", "By 1000 K its length along an axis has changed by over 1.7%, beyond which this first-order theory isn't trusted. At face value, and if the crystal stays solid, its mean coefficients in 10⁻⁶/K are 12.5 at 1000 K, 12.6 at 1300 K and an average of 12.5 from 300 to 1000 K, none of which is counted as a result.", "In the coarser set of wavevectors, the Grüneisen parameters of the groups of modes differ by up to 0.12, and their mean frequencies by up to 3%.", "Modes with a negative Grüneisen parameter cancel 5% of what the rest adds to the mean coefficient. In the coarser set that share is 9%.", "In DFT the crystal has no imaginary mode at the wavevectors that were calculated for these numbers, at the volume that it has at rest. The electrons are smeared by 0.25 eV, which can hide an instability that comes from states near the Fermi level. The crystal is stable throughout the zone in the learned potentials PET-OMAD, PET-MAD and PET-OMat, on structures that the potentials relaxed and DFT didn't.", "A separate calculation of its harmonic spectrum, by frozen waves, found no imaginary mode at its own wavevectors."]}, "run_times": {"this_property": ["The learned potential PET-OMAD, relaxation, and quasi-harmonic phonons in supercells (2-atom unit cell): 54 s on 4 vCPUs (AMD EPYC).", "The learned potential PET-MAD, relaxation, and quasi-harmonic phonons in supercells (2-atom unit cell): 58 s on 4 vCPUs (AMD EPYC).", "The learned potential PET-OMat, relaxation, and quasi-harmonic phonons in supercells (2-atom unit cell): 52 s on 4 vCPUs (AMD EPYC).", "r²SCAN+rVV10 single point, 48 runs: from 6 s (2 atoms, 448 k-points) to 19 s (2 atoms, 15×15×15 k-mesh) on 4 vCPUs (AMD EPYC), summing to 12 min.", "r²SCAN+rVV10 single point, 104 runs (8 atoms): from 8 s (96 k-points) to 15 s (100 k-points) on 16 vCPUs, summing to 19 min.", "Together these used 6.0 vCPU-hours."]}}